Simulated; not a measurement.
{"formula": "LaMgAgGa", "space_group": "F-43m", "property": "plasma frequency and Fermi velocity", "method": {"name": "r²SCAN", "program": "The DFT code and BoltzTraP2 26.3.1", "known_error": "In our tests on 28 metals, its plasma frequencies missed the measured ones by 13% in the median and were mostly too high, most of all in the magnets Fe and FeSn, at 1.7 and 2.6 times the measured."}, "notes": ["BoltzTraP2 interpolated the bands from 195 irreducible k-points. The sums over the Fermi surface are at 300 K, without spin–orbit coupling. The plasma frequency is Drude's, unscreened. All electrons are taken to have one mean free path λ, which isn't calculated. Correlations that make electrons heavier are left out."], "values": {"plasma_frequency_eV": 4.84, "rms_fermi_velocity_1e5_m_per_s": 7.19, "resistivity_times_mean_free_path_1e-16_ohm_m2": 15.4}, "structure": {"cell": {"a": 7.168}, "sites": [["La", "4a", 0, 0, 0], ["Mg", "4b", 0.5, 0.5, 0.5], ["Ag", "4c", 0.25, 0.25, 0.25], ["Ga", "4d", 0.75, 0.75, 0.75]], "relaxed_in": "r²SCAN", "starting_structure": "a calculated one from the Alexandria database"}, "ground_state": {"method": "r²SCAN", "program": "dft", "energy_above_hull_meV_per_atom": 64, "magnetic_order": "none"}, "notes_on_the_results": {"notes": ["On their own k-mesh, these sums have 0.40 states per eV and atom at the Fermi level."]}, "run_times": {"this_property": ["r²SCAN single point with band energies, 5 runs (4 atoms, 8×8×8 k-mesh): from 7 s (bands at 35 k-points) to 20 s (bands at 320 k-points) on 4 vCPUs (AMD EPYC), summing to 60 s.", "BoltzTraP2, band interpolation and Boltzmann transport, 3 runs (4 atoms): from 7 s (2 bands, 35 irreducible k-points) to 8 s (3 bands, 195 irreducible k-points) on 4 vCPUs (AMD EPYC), summing to 23 s.", "Together these used 5.5 vCPU-minutes."]}}